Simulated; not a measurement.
{"material": "amorphous SiO₂/largely crystalline HfO₂ with an oxide layer of 75% In and 25% Sr", "family": "dipole layers between amorphous silica and largely crystalline hafnia", "design": {"dopant": "In", "codopant": "Sr", "share": 25}, "added_cations_1e14_per_cm2": {"In": 5.44, "Sr": 1.81}, "method": "Learned potentials made this structure. NEP89 quenched the two films, and PET-MAD relaxed them, and then, with every mass set to 25 u, melted the middle of the stack at 5000 K, held it at 3200 K for 4.5 ps, cooled it to 1400 K in 9 ps and then to 100 K, and relaxed it. r²SCAN at 500 eV (PAW, Γ point, dipole correction) then relaxed it for up to 12 steps, towards 0.12 eV/Å. Atoms tagged 0 stayed where the potentials put them, and those tagged 2 moved as one body. The undoped stacks' and crystalline oxides' values were calculated beforehand in the DFT code, with the same PAW files. A threshold shift is the vacuum step of a blank, which is the same stack with a layer of HfO₂, less this stack's.", "check_against_measurements": "This method missed its check: for six elements, differences between mean shifts were 0.32 V off, where 0.25 was allowed and predicting no change gives 0.44. That supports a large change's direction, and not its size. The other quantities are unchecked. No measured shift was compared for In. Measured with Sr alone, in other stacks: the most negative of five caps of unknown dose (Kirsch et al., Applied Physics Letters, 2008), whose shifts were 0.25 to 0.6 V in size (Sivasubramani et al., VLSI Symposium 2007).", "limits": "There is no silicon channel, gate metal or fixed charge, and the layer was put at the interface by hand. The potentials have no explicit long-range electrostatics. PET-MAD's energies favour large dipoles more than r²SCAN's do, so it probably exaggerates differences between layers. The slab's free faces can set its gap. The melt's height is fixed by an assumed volume for each oxide, which the added thickness mostly repeats.", "note": "This is one small glass. Its step scatters from glass to glass by 0.6 to 1.2 V, depending on the layer, so only the mean of many is a prediction. A state's shares are as the DFT code divides it among the atoms, and another division would give other shares.", "zero_of_the_shifts": "The blank only adds HfO₂ to HfO₂, which should shift nothing, yet its vacuum step lies 0.26 ± 0.05 V from that of the stack with no layer, for an unknown cause. So the zero of these shifts is unsure by about that much, and those from the blank were mostly more negative than the measured ones.", "threshold_shift_of_all_cells_V": {"mean": -0.549, "standard_error": 0.076, "cells": 127, "mean_from_the_stack_with_no_layer": -0.278}, "r2SCAN": {"vacuum_step_hafnia_less_silica_eV": -1.177, "slab_gap_eV": 3.027, "highest_filled_state_shares": {"O": 0.96, "Si": 0.02, "Hf": 0.01, "In": 0.01, "Sr": 0.0}, "lowest_empty_state_shares": {"O": 0.58, "Si": 0.03, "Hf": 0.03, "In": 0.34, "Sr": 0.02}, "threshold_shift_V": -0.525, "largest_force_left_eV_per_angstrom": 0.061, "dopants": {"In": {"effective_coordination_number": 4.32, "oxygen_bond_angstrom": 2.084, "share_of_its_oxygens_on_Si": 0.41, "share_of_its_oxygens_on_Hf": 0.59}, "Sr": {"effective_coordination_number": 5.58, "oxygen_bond_angstrom": 2.599, "share_of_its_oxygens_on_Si": 0.42, "share_of_its_oxygens_on_Hf": 0.67}}, "Si_O_Si_bridges": 43, "oxygens_on_one_Si": 10, "O_O_bonds": 0}, "structure_from_the_learned_potentials": {"cell_angstrom": [10.5, 10.5, 29.0], "elements": "O O O O O Si Si Si Si O Si Si O O O O O O O O Si Si O O Si Si O O O O Si O O Si Si O O Si O O Si Si Si Si O Si O O O O O O Si Si O O O Si O O O O O Si O O O O O Si O O Hf O Hf Hf Hf Hf O O O O O O O O O O O Hf O O O O O O O O O O O O O O Hf Hf Hf O O O O O Hf Hf Hf O O O O O Hf Hf Hf Hf Hf Hf O Hf O Hf Hf O O O O O Hf Hf O O Hf O O O In In In O O Sr O Sr O O O O In O O O In In O", "tags": "0110100111100100111001010110001111000011111110111000011100000000001110012211112111212112212221211212122112122121212112121221222211221111212221121111111111111111111", "positions_angstrom": [[1.5, 6.109, 8.671], [8.059, 8.396, 10.459], [2.918, 8.009, 15.059], [9.453, 1.032, 5.345], [1.544, 9.432, 13.129], [4.208, 8.184, 6.35], [9.647, 2.476, 6.139], [9.022, 2.921, 13.277], [2.132, 8.032, 13.592], [3.949, 9.415, 10.798], [7.275, 4.43, 9.628], [3.072, 6.487, 8.538], [7.533, 4.379, 8.041], [9.714, 4.108, 12.366], [8.498, 3.562, 5.726], [2.8, 2.696, 7.664], [2.259, 1.516, 9.963], [0.866, 3.631, 10.416], [5.71, 7.638, 11.556], [9.347, 2.106, 7.703], [7.524, 4.675, 6.454], [9.963, 4.328, 10.76], [7.769, 8.031, 7.783], [3.453, 3.648, 11.025], [6.704, 9.218, 7.813], [0.138, 6.912, 9.072], [8.0, 6.724, 12.483], [3.265, 4.152, 5.579], [8.193, 6.123, 6.07], [9.105, 8.671, 5.543], [2.083, 2.731, 11.042], [5.337, 2.461, 12.548], [9.251, 0.229, 9.818], [6.516, 1.335, 12.387], [9.963, 10.041, 5.856], [0.976, 9.902, 5.336], [5.645, 8.907, 6.628], [2.952, 1.328, 8.528], [6.098, 0.508, 11.047], [1.843, 2.206, 12.504], [7.201, 7.211, 11.103], [4.122, 7.828, 11.203], [9.421, 9.287, 10.582], [4.959, 3.752, 11.584], [9.958, 5.849, 10.133], [2.338, 2.895, 6.107], [9.554, 9.56, 12.16], [3.666, 6.804, 10.028], [7.123, 5.972, 10.082], [3.351, 7.867, 7.703], [0.69, 3.065, 5.975], [9.98, 10.101, 7.478], [4.397, 5.188, 6.218], [5.063, 10.29, 9.985], [5.871, 9.151, 9.182], [5.199, 4.985, 12.616], [5.934, 4.643, 6.014], [2.359, 10.478, 5.952], [3.961, 5.355, 7.786], [3.424, 9.337, 5.53], [2.252, 0.192, 7.584], [2.692, 1.472, 5.357], [4.458, 0.77, 8.792], [8.807, 7.499, 6.676], [10.143, 7.243, 7.54], [4.354, 6.725, 5.603], [0.095, 8.329, 9.9], [8.604, 3.68, 10.164], [5.974, 3.703, 10.291], [9.003, 0.622, 8.26], [7.481, 0.161, 7.83], [3.261, 7.483, 12.53], [3.829, 5.045, 23.235], [4.979, 3.294, 23.659], [8.048, 8.578, 19.488], [5.385, 3.594, 18.112], [0.21, 6.834, 18.161], [10.188, 10.172, 17.364], [10.229, 3.304, 23.663], [1.293, 10.396, 20.051], [1.464, 5.292, 17.888], [1.109, 2.977, 20.065], [2.537, 3.302, 23.61], [9.259, 8.338, 17.612], [5.299, 5.045, 21.846], [6.378, 3.717, 19.935], [4.977, 3.418, 16.015], [5.298, 8.547, 21.843], [10.225, 10.303, 23.658], [5.255, 10.398, 18.374], [7.784, 10.301, 23.609], [7.826, 8.551, 21.652], [5.3, 1.548, 21.841], [0.946, 10.216, 15.797], [2.534, 10.299, 23.606], [1.373, 8.619, 17.866], [4.196, 5.365, 17.844], [2.578, 1.554, 21.651], [4.004, 8.66, 17.885], [2.576, 8.552, 21.646], [9.174, 6.655, 19.479], [4.976, 10.298, 23.656], [4.974, 6.796, 23.658], [9.179, 10.349, 19.321], [7.86, 6.891, 16.536], [1.164, 10.304, 22.133], [2.534, 1.472, 19.408], [7.827, 5.05, 21.654], [10.225, 6.8, 23.659], [6.535, 9.893, 19.861], [7.782, 6.804, 23.609], [8.976, 3.327, 19.039], [6.418, 3.298, 22.134], [9.878, 1.741, 19.761], [1.168, 3.304, 22.135], [0.428, 1.477, 18.072], [1.295, 6.886, 19.965], [7.829, 1.553, 21.653], [8.349, 8.24, 14.996], [7.786, 3.301, 23.61], [2.722, 5.173, 19.395], [3.827, 8.547, 23.232], [9.077, 8.55, 23.237], [7.925, 4.99, 19.571], [6.414, 6.797, 22.134], [9.08, 5.05, 23.238], [2.533, 6.802, 23.602], [3.832, 1.547, 23.234], [6.721, 6.836, 20.05], [2.865, 9.691, 16.268], [6.415, 10.299, 22.133], [0.048, 8.552, 21.847], [3.862, 10.393, 19.888], [3.211, 0.721, 17.636], [8.694, 0.544, 16.42], [8.104, 3.763, 14.359], [9.081, 1.553, 23.238], [2.657, 8.666, 19.551], [0.05, 1.556, 21.847], [2.578, 5.047, 21.649], [1.162, 6.801, 22.13], [5.397, 10.236, 16.219], [5.908, 1.703, 18.033], [0.048, 5.052, 21.845], [6.947, 5.301, 13.638], [5.294, 6.98, 18.529], [4.892, 1.582, 15.2], [6.366, 6.292, 15.319], [8.004, 1.993, 12.362], [9.503, 3.203, 16.502], [6.359, 0.576, 13.835], [3.976, 5.651, 15.379], [9.498, 5.812, 16.742], [6.804, 8.223, 17.755], [3.73, 6.91, 19.861], [6.938, 5.249, 17.801], [1.244, 0.809, 13.843], [3.163, 0.607, 14.819], [0.88, 6.975, 13.698], [10.051, 2.081, 14.197], [7.294, 9.99, 15.383], [9.631, 7.924, 13.359], [3.628, 3.253, 19.184]]}, "structure_after_r2SCAN": {"cell_angstrom": [10.5, 10.5, 29.0], "elements": "O O O O O Si Si Si Si O Si Si O O O O O O O O Si Si O O Si Si O O O O Si O O Si Si O O Si O O Si Si Si Si O Si O O O O O O Si Si O O O Si O O O O O Si O O O O O Si O O Hf O Hf Hf Hf Hf O O O O O O O O O O O Hf O O O O O O O O O O O O O O Hf Hf Hf O O O O O Hf Hf Hf O O O O O Hf Hf Hf Hf Hf Hf O Hf O Hf Hf O O O O O Hf Hf O O Hf O O O In In In O O Sr O Sr O O O O In O O O In In O", "tags": "0110100111100100111001010110001111000011111110111000011100000000001110012211112111212112212221211212122112122121212112121221222211221111212221121111111111111111111", "positions_angstrom": [[1.5, 6.109, 8.671], [8.067, 8.472, 10.496], [2.72, 8.086, 14.858], [9.453, 1.032, 5.345], [1.676, 9.528, 12.768], [4.208, 8.184, 6.35], [9.647, 2.476, 6.139], [8.89, 2.995, 13.208], [2.027, 8.113, 13.355], [3.923, 9.39, 10.754], [7.163, 4.522, 9.586], [3.072, 6.487, 8.538], [7.533, 4.379, 8.041], [9.677, 4.144, 12.321], [8.498, 3.562, 5.726], [2.8, 2.696, 7.664], [2.222, 1.521, 9.938], [0.693, 3.603, 10.254], [5.701, 7.69, 11.566], [9.347, 2.106, 7.703], [7.524, 4.675, 6.454], [9.858, 4.366, 10.714], [7.769, 8.031, 7.783], [3.27, 3.767, 10.879], [6.704, 9.218, 7.813], [0.139, 6.93, 9.066], [7.969, 6.679, 12.378], [3.265, 4.152, 5.579], [8.193, 6.123, 6.07], [9.105, 8.671, 5.543], [1.944, 2.79, 10.925], [5.157, 2.529, 12.313], [9.277, 0.268, 9.817], [6.364, 1.431, 12.283], [9.963, 10.041, 5.856], [0.976, 9.902, 5.336], [5.645, 8.907, 6.628], [2.952, 1.328, 8.528], [6.074, 0.515, 10.979], [1.681, 2.332, 12.404], [7.175, 7.264, 11.051], [4.12, 7.814, 11.17], [9.453, 9.334, 10.589], [4.786, 3.844, 11.405], [9.901, 5.881, 10.087], [2.338, 2.895, 6.107], [9.604, 9.652, 12.163], [3.716, 6.771, 10.002], [7.028, 6.085, 9.967], [3.351, 7.867, 7.703], [0.69, 3.065, 5.975], [9.98, 10.101, 7.478], [4.397, 5.188, 6.218], [5.042, 10.268, 9.96], [5.867, 9.129, 9.176], [5.038, 5.052, 12.455], [5.934, 4.643, 6.014], [2.359, 10.478, 5.952], [3.961, 5.355, 7.786], [3.424, 9.337, 5.53], [2.252, 0.192, 7.584], [2.692, 1.472, 5.357], [4.458, 0.77, 8.792], [8.807, 7.499, 6.676], [10.143, 7.243, 7.54], [4.354, 6.725, 5.603], [0.095, 8.348, 9.897], [8.436, 3.773, 10.224], [5.805, 3.823, 10.126], [9.003, 0.622, 8.26], [7.481, 0.161, 7.83], [3.216, 7.405, 12.453], [3.382, 5.174, 22.89], [4.532, 3.423, 23.315], [7.634, 8.735, 19.165], [4.949, 3.743, 17.751], [-0.195, 6.976, 17.845], [9.838, 10.293, 17.036], [9.782, 3.432, 23.319], [0.858, 10.5, 19.704], [0.918, 5.291, 17.612], [0.676, 3.116, 19.731], [2.09, 3.43, 23.266], [8.883, 8.49, 17.346], [4.853, 5.174, 21.501], [5.936, 3.834, 19.573], [4.648, 3.588, 15.643], [4.852, 8.676, 21.499], [9.779, 10.431, 23.314], [4.83, 10.529, 18.101], [7.337, 10.43, 23.265], [7.379, 8.68, 21.307], [4.853, 1.677, 21.496], [0.564, 10.168, 15.427], [2.088, 10.427, 23.262], [1.009, 8.703, 17.54], [3.717, 5.473, 17.458], [2.132, 1.682, 21.307], [3.628, 8.801, 17.63], [2.13, 8.681, 21.302], [8.718, 6.768, 19.105], [4.53, 10.426, 23.312], [4.527, 6.924, 23.314], [8.757, 10.495, 19.013], [7.458, 7.004, 16.28], [0.718, 10.432, 21.789], [2.092, 1.595, 19.088], [7.381, 5.178, 21.31], [9.778, 6.928, 23.315], [6.134, 10.064, 19.555], [7.336, 6.933, 23.265], [8.579, 3.493, 18.7], [5.971, 3.426, 21.789], [9.431, 1.872, 19.427], [0.721, 3.433, 21.791], [0.046, 1.61, 17.765], [0.853, 7.01, 19.628], [7.382, 1.682, 21.308], [7.984, 8.339, 14.758], [7.34, 3.43, 23.266], [2.275, 5.258, 19.052], [3.38, 8.675, 22.888], [8.63, 8.679, 22.893], [7.481, 5.115, 19.246], [5.967, 6.926, 21.79], [8.634, 5.178, 22.894], [2.086, 6.931, 23.258], [3.386, 1.676, 22.89], [6.265, 6.972, 19.704], [2.527, 9.782, 15.984], [5.969, 10.427, 21.789], [-0.398, 8.681, 21.503], [3.438, 10.53, 19.599], [2.768, 0.817, 17.353], [8.32, 0.596, 16.161], [7.99, 3.866, 14.269], [8.634, 1.681, 22.894], [2.245, 8.784, 19.234], [-0.396, 1.685, 21.503], [2.131, 5.176, 21.305], [0.716, 6.93, 21.786], [4.94, 10.287, 15.951], [5.408, 1.836, 17.611], [-0.398, 5.18, 21.501], [6.793, 5.316, 13.486], [4.854, 7.082, 18.156], [4.551, 1.69, 14.994], [6.037, 6.421, 15.007], [7.848, 2.09, 12.299], [9.661, 3.574, 16.325], [6.094, 0.709, 13.712], [3.704, 5.713, 14.804], [9.153, 6.014, 16.35], [6.4, 8.394, 17.432], [3.287, 6.996, 19.507], [6.494, 5.412, 17.48], [0.954, 0.784, 13.523], [2.803, 0.755, 14.62], [0.744, 7.098, 13.465], [9.917, 2.143, 14.097], [6.88, 10.029, 15.241], [9.437, 7.971, 13.338], [3.198, 3.374, 18.831]]}, "run_times": ["melt and quench of 2 cells with the learned potential PET-MAD, 64 runs (163 atoms): 2,027 to 4,912 s each on 4 vCPUs (AMD EPYC, Intel Xeon).", "r²SCAN relaxation, 127 runs (163 atoms): 136 to 1,043 s each on 16 vCPUs (AMD EPYC, Intel Xeon).", "HSE06 single point, 4 runs (163 atoms): 420 to 833 s each on 16 vCPUs (AMD EPYC, Intel Xeon)."]}